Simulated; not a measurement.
{"formula": "MgCu2Zn6", "space_group": "Immm", "property": "optical response and colour of a metal", "method": {"name": "r²SCAN", "program": "dft", "known_error": "In our tests on 21 metals, its reflectance near 633 nm missed the measured one by 4 percentage points in the median, but by 19 to 28 in copper, TiN and AuAl₂, and in an earlier test by 38 in VN."}, "notes": ["The spectrum is that of independent particles, without local fields or spin–orbit coupling. The free electrons' damping isn't calculated, but taken as 0.1 eV. The transitions between bands are smeared by 0.1 eV, and their lifetimes, which would smooth peaks and dips, are left out.", "A reflectance is a flat surface's at normal incidence, and the colour is that of its mirror reflection in daylight. They and ε are means over polarisations. The film is free-standing and has that mean ε, and the sunlight is AM1.5G. The sphere is far smaller than the wavelength, and a value for a range is a mean over photon energy. The dip is the lowest clear local minimum from 390 to 750 nm, and its place is only rough.", "r²SCAN puts the filled d bands of Cu too high, so any transitions from them begin too low, in a true metal by some tenths of an eV.", "The lowest plasmon is taken as the first energy at which ε₁ rises through zero with an ε₂ under 2, or under 5 if that zero is sharp. The strongest peak of energy loss can lie far higher. Over 8 eV ε₁ often grazes zero, so the plasmon can be many eV wide, and another zero could have counted. Its energy hasn't been tested against measurement."], "values": {"unscreened_plasma_energy_of_free_electrons_eV": 7.79, "least_unscreened_plasma_energy_over_polarisations_eV": 7.58, "polarisation_of_plasmon_and_onset": "none, as they are those of the mean ε", "lowest_plasmon_eV": 12.44, "interband_onset_eV": null, "reflectance_percent": {"450 nm": 72, "550 nm": 70, "633 nm": 68, "650 nm": 68}, "permittivity_at_633_nm": {"ε1": -14, "ε2": 24}, "dip_in_reflectance": {"wavelength_nm": 660, "reflectance_percent": 68}, "interband_ε2": {"0.5 eV": 87, "0.75 eV": 59, "1 eV": 37, "1.25 eV": 16, "1.5 eV": 14, "2 eV": 23, "3 eV": 13, "5 eV": 3.4}, "plasmonic_quality_−ε1/ε2_at_633_nm": 0.59, "colour_CIELAB": {"L*": 87, "a*": -1, "b*": -2, "C*": 2}, "sunlight_absorbed_by_an_opaque_piece_percent": 22, "daylight_through_a_10_nm_film_percent": 16, "width_of_hyperbolic_range_eV": 0.0, "absorption_of_a_small_sphere_in_water_um2_per_um3": {"400 to 700 nm": 10, "700 to 1350 nm": 3.0}, "mean_interband_ε2_from_800_to_2500_nm": 39}, "structure": {"cell": {"a": 2.803, "b": 7.171, "c": 12.837}, "sites": [["Mg", "2a", 0, 0, 0], ["Cu", "4j", 0.5, 0, 0.3516], ["Zn", "4h", 0, 0.1669, 0.5], ["Zn", "8l", 0, 0.319, 0.3247]], "relaxed_in": "r²SCAN", "starting_structure": "a calculated one from the Alexandria database"}, "ground_state": {"method": "r²SCAN", "program": "dft", "energy_above_hull_meV_per_atom": 107, "magnetic_order": "none"}, "notes_on_the_results": {"notes": ["The free electrons' plasma energy is 7.79 eV (7.9 along a, 7.6 along b and 7.9 along c). With the transitions between bands, the lowest plasmon lies at 12.44 eV, where the mean ε₁ rises through zero and ε₂, with the free electrons' part, is 0.84.", "Up to 8 eV, the mean ε₂ of the transitions between bands has a local peak of 23 at 1.9 eV. It is already over 1 at 0.3 eV, the lowest energy that is looked at, so no onset is given. A clear window, in which it stays under 1 just above the plasmon, is looked for only where the plasmon lies under 5 eV.", "At 633 nm, by axis, ε is −23 + 24i along a, −5.0 + 18i along b and −14 + 30i along c. Depending on the polarisation, it reflects 77% along a, 58% along b and 69% along c, a contrast of 19 points.", "The absorption of a small sphere of it in water has no strong, clear peak between 0.5 and 5 eV, but rises to 113 μm² per μm³ by 5 eV. The sphere's plasmon needs ε₁ near −3.5 and a small ε₂."]}, "run_times": {"this_property": ["r²SCAN single point with independent-particle optics (9 atoms, 480 k-points, 240-point k-mesh for the optics, 103 bands, k·p interpolation between the k-points): 74 s on 4 vCPUs (AMD EPYC)."]}}